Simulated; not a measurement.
{"formula": "Y3ReB7", "space_group": "Cmcm", "property": "plasma frequency and Fermi velocity", "method": {"name": "r²SCAN", "program": "The DFT code and BoltzTraP2 26.3.1", "known_error": "In our tests on 28 metals, its plasma frequencies missed the measured ones by 13% in the median and were mostly too high, most of all in the magnets Fe and FeSn, at 1.7 and 2.6 times the measured."}, "notes": ["BoltzTraP2 interpolated the bands from 2541 irreducible k-points. The sums over the Fermi surface are at 300 K, without spin–orbit coupling. The plasma frequency is Drude's, unscreened. All electrons are taken to have one mean free path λ, which isn't calculated. Correlations that make electrons heavier are left out."], "caution": "The crystal's structure or ground state is in some doubt; see the notes after the results.", "structure": {"cell": {"a": 3.542, "b": 15.811, "c": 9.354}, "sites": [["Y", "4c", 0, 0.2413, 0.25], ["Y", "8f", 0, 0.1047, 0.5599], ["Re", "4c", 0, 0.0532, 0.25], ["B", "4c", 0, 0.4578, 0.25], ["B", "8f", 0, 0.2729, 0.5344], ["B", "8f", 0, 0.3686, 0.651], ["B", "8f", 0, 0.4792, 0.5962]], "relaxed_in": "r²SCAN", "starting_structure": "a measured one from the Crystallography Open Database"}, "values": {"plasma_frequency_eV": 1.79, "rms_fermi_velocity_1e5_m_per_s": 2.16, "resistivity_times_mean_free_path_1e-16_ohm_m2": 36.9, "lowest_plasma_frequency_eV": 1.51, "highest_plasma_frequency_eV": 2.2, "resistivity_times_mean_free_path_along_best_axis_1e-16_ohm_m2": 25.8, "resistivity_times_mean_free_path_along_worst_axis_1e-16_ohm_m2": 47.4}, "ground_state": {"method": "r²SCAN", "program": "dft", "energy_above_hull_meV_per_atom": 0, "magnetic_order": "none"}, "notes_on_the_results": {"notes": ["The plasma frequency is 2.20 eV along a, 1.59 along c and 1.51 along b, with a root mean square of 1.79. On their own k-mesh, these sums have 0.32 states per eV and atom at the Fermi level.", "The resistivity times λ is 25.8 × 10⁻¹⁶ Ω m² along a, 46.9 along b and 47.4 along c, with a harmonic mean of 36.9.", "The remaining notes are on the crystal's structure and ground state.", "Learned potentials relaxed some other structures of this formula and put them higher, and DFT didn't calculate them, so one may still be lower."]}, "run_times": {"this_property": ["r²SCAN single point with band energies, 10 runs (22 atoms, 192 k-points): from 10 s (bands at 64 k-points) to 50 s (bands at 1,270 k-points) on 16 vCPUs (AMD EPYC), summing to 4.7 min.", "BoltzTraP2, band interpolation and Boltzmann transport, 5 runs (22 atoms, 4 bands): from 2 s (64 irreducible k-points) to 38 s (2,541 irreducible k-points) on 4 vCPUs (AMD EPYC), summing to 51 s.", "Together these used 79 vCPU-minutes."]}}